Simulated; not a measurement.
{"formula": "VP4", "space_group": "C2/c", "property": "phonon spectrum", "method": {"name": "harmonic phonons by finite displacements in r²SCAN", "program": "The DFT code for the forces and phonopy 4.13 for the interpolation, with our own scripts for the force constants and sums", "known_error": "In our tests of r²SCAN on magnetic insulators, mostly with a U, the highest optical frequency at Γ, without any longitudinal shift, was typically 1% from the measured one and at worst 35% (17 crystals), and the entropy, which lacks the spins' part, up to 22% too low (4)."}, "notes": ["The force constants are from frozen waves at 6 distinct wavevectors, on a superlattice that is at least 10 Å across.", "The LO–TO splitting is from Born charges and ε∞ found by perturbation theory with PBEsol+U, on the crystal as relaxed in PBEsol+U, with a U of 2.4 eV on V, so the longitudinal modes and the highest frequency are less sure than the rest.", "The sums over the modes are given whether or not the crystal survives to each temperature, and leave out anharmonicity, thermal expansion and the spins' part.", "An instability between the calculated wavevectors could be missed, as could a weak one to a uniform strain.", "The Debye temperature is that of a Debye spectrum with the same mean frequency, and can lie far from the usual one, which rests on the sound waves.", "The dispersion's lines are in the reciprocal axes of the conventional cell, and run from Γ up to the wave that doubles the primitive cell. A point with * is interpolated, which is least sure for the lowest branches, and can make a real mode imaginary. At ζ = 0 the longitudinal modes have their shift for that direction.", "Wavevectors q are in the reciprocal axes of the conventional cell. After ≡ comes the shortest equivalent one.", "The remaining notes are on the crystal's structure and ground state.", "r²SCAN can choose the wrong magnetic order, or give one to a crystal that really has none."], "caution": "The crystal's structure or ground state is in some doubt; see the notes after the results.", "values": {"has_imaginary_modes": false, "highest_frequency_cm-1": 511, "optical_frequencies_at_gamma_cm-1": [147, 153, 158, 184, 215, 223, 225, 281, 296, 298, 308, 310, 329, 329, 330, 345, 354, 404, 409, 416, 422, 438, 442, 459, 464, 466, 508], "frequencies_at_zone_boundary_cm-1": {"q = (1, 0, 0) ≡ (0, 1, 0)": [26, 127, 136, 158, 180, 199, 201, 203, 211, 237, 256, 256, 275, 282, 282, 325, 337, 342, 343, 355, 392, 409, 414, 425, 435, 443, 459, 461, 462, 507], "q = (0, 0, 1/2)": [94, 94, 117, 117, 176, 176, 221, 221, 240, 240, 259, 259, 298, 298, 315, 315, 333, 333, 354, 354, 404, 404, 415, 415, 445, 445, 464, 464, 466, 466], "q = (1/2, 1/2, 1/2)": [115, 134, 143, 148, 167, 173, 202, 204, 215, 220, 240, 271, 284, 301, 305, 315, 331, 336, 347, 361, 400, 406, 408, 411, 446, 451, 466, 468, 470, 511], "q = (1/2, 1/2, 0)": [132, 137, 142, 174, 190, 198, 204, 218, 237, 242, 251, 253, 266, 283, 295, 299, 318, 340, 344, 362, 402, 404, 410, 417, 437, 440, 464, 466, 474, 475], "q = (1, 0, 1/2) ≡ (0, 1, 1/2)": [144, 144, 168, 168, 197, 197, 215, 215, 225, 225, 262, 262, 274, 274, 282, 282, 324, 324, 357, 357, 399, 399, 416, 416, 445, 445, 461, 461, 466, 466]}, "dispersion_cm-1": {"(ζ, 0, 0)": {"ζ = 0": [0, 0, 0, 147, 153, 158, 185, 215, 223, 225, 281, 296, 298, 308, 310, 329, 329, 331, 346, 354, 404, 409, 416, 422, 438, 442, 459, 464, 466, 508], "ζ = 1/2*": [133, 137, 157, 160, 188, 192, 209, 216, 235, 241, 247, 253, 273, 283, 300, 303, 317, 335, 349, 357, 403, 403, 412, 416, 438, 440, 464, 466, 473, 475], "ζ = 1": [26, 127, 136, 158, 180, 199, 201, 203, 211, 237, 256, 256, 275, 282, 282, 325, 337, 342, 343, 355, 392, 409, 414, 425, 435, 443, 459, 461, 462, 507]}, "(0, ζ, 0)": {"ζ = 0": [0, 0, 0, 147, 153, 158, 184, 215, 223, 227, 281, 296, 298, 310, 311, 329, 329, 330, 345, 357, 404, 409, 416, 422, 438, 442, 459, 464, 466, 508], "ζ = 1/2*": [17, 80, 105, 146, 167, 183, 188, 206, 213, 226, 269, 283, 290, 292, 304, 334, 335, 337, 342, 350, 398, 409, 414, 424, 437, 442, 459, 462, 465, 508], "ζ = 1": [26, 127, 136, 158, 180, 199, 201, 203, 211, 237, 256, 256, 275, 282, 282, 325, 337, 342, 343, 355, 392, 409, 414, 425, 435, 443, 459, 461, 462, 507]}, "(0, 0, ζ)": {"ζ = 0": [0, 0, 0, 147, 153, 158, 186, 215, 225, 227, 281, 297, 298, 308, 310, 329, 329, 332, 346, 354, 404, 409, 416, 422, 438, 442, 459, 464, 466, 508], "ζ = 1/4*": [40, 60, 104, 142, 147, 164, 211, 217, 220, 238, 278, 280, 297, 308, 314, 315, 329, 336, 349, 354, 404, 407, 416, 417, 440, 443, 461, 464, 465, 491], "ζ = 1/2": [94, 94, 117, 117, 176, 176, 221, 221, 240, 240, 259, 259, 298, 298, 315, 315, 333, 333, 354, 354, 404, 404, 415, 415, 445, 445, 464, 464, 466, 466]}}, "density_of_states": {"bin_width_cm-1": 40, "percent_of_modes": [0, 1, 3, 8, 10, 12, 8, 11, 14, 2, 14, 16, 2]}, "mean_frequency_cm-1": 307, "mean_frequency_by_element_cm-1": {"V": 249, "P": 322}, "debye_temperature_of_the_mean_frequency_K": 590, "widest_gap_cm-1": 28, "branch_groups": [{"branches": 20, "range_cm-1": [0, 364], "kinetic_energy_percent": {"P": 71, "V": 29}}, {"branches": 4, "range_cm-1": [392, 425], "kinetic_energy_percent": {"P": 97}}, {"branches": 2, "range_cm-1": [431, 451], "kinetic_energy_percent": {"P": 99}}, {"branches": 4, "range_cm-1": [459, 511], "kinetic_energy_percent": {"P": 98}}], "zero_point_energy_meV_per_atom": 57.2, "vibrational_free_energy_meV_per_atom": {"50 K": 57, "100 K": 56, "200 K": 48, "298 K": 31, "600 K": -57, "1000 K": -231}, "vibrational_entropy_J_per_K_mol_atoms": {"50 K": 0.7, "100 K": 3.7, "200 K": 12.2, "298 K": 19.7, "600 K": 35.4, "1000 K": 47.7}, "isochoric_heat_capacity_J_per_K_mol_atoms": {"50 K": 1.9, "100 K": 7.7, "200 K": 16.7, "298 K": 20.5, "600 K": 23.7, "1000 K": 24.5}, "isochoric_specific_heat_at_298_K_J_per_g_K": 0.587, "mean_on_site_force_constant_N_per_m": {"V": 209, "P": 214}, "rms_displacement_along_one_axis_at_298_K_Å": {"V": 0.069, "P": 0.072}, "rms_displacement_along_one_axis_at_0_K_Å": {"V": 0.04, "P": 0.045}, "rms_displacement_by_axis_at_298_K_Å": {"V": {"a": 0.062, "b": 0.063, "c": 0.081}, "P": {"a": 0.067, "b": 0.073, "c": 0.078}}}, "structure": {"cell": {"a": 5.308, "b": 11.088, "c": 6.072, "beta": 112.01}, "sites": [["V", "4e", 0, 0.0678, 0.25], ["P", "8f", 0.2227, 0.4112, 0.3228], ["P", "8f", 0.223, 0.2705, 0.8135]], "relaxed_in": "r²SCAN", "starting_structure": "a measured one from the Crystallography Open Database"}, "ground_state": {"method": "r²SCAN", "program": "dft", "energy_above_hull_meV_per_atom": 0, "magnetic_order": "antiferromagnetic"}, "notes_on_the_results": {"notes": ["The optical frequencies at Γ are without the shift of the longitudinal modes, which takes none above the highest.", "The zone's boundary is listed only where a wave doubles the cell. The softest mode there has 63% of its kinetic energy on P and 37% on V, and moves the atoms mostly along c.", "The forces are those of its calculated antiferromagnetic order at 0 K.", "The remaining notes are on the crystal's structure and ground state.", "Calculated moments can open a gap as narrow as this crystal's in one that is really a metal, as r²SCAN's do in TaSe₂, though a real gap may also be wider."]}, "run_times": {"this_property": ["r²SCAN single point, 73 runs (spin-polarised): from 17 s (20 atoms, 192 k-points) to 2.0 min (40 atoms, 96 k-points) on 16 vCPUs, summing to 76 min.", "PBEsol+U single point (20 atoms, 24 k-points, spin-polarised): 12 s on 4 vCPUs (AMD EPYC).", "PBEsol+U single point, 2 runs (20 atoms, spin-polarised): 10 s (126 k-points) and 14 s (128 k-points) on 16 vCPUs (AMD EPYC).", "PBEsol+U relaxation (20 atoms, 60 k-points, spin-polarised, 6 steps): 14 s on 16 vCPUs (AMD EPYC).", "PBEsol+U single point with band energies, 3 runs (20 atoms, 126 k-points, spin-polarised): from 10 s (bands at 36 k-points) to 32 s (bands at 147 k-points) on 16 vCPUs (AMD EPYC), summing to 53 s.", "PBEsol+U DFPT permittivity and Born charges with their ground state (20 atoms, 126 k-points, 864-point k-mesh for the field's response in a reduced basis, spin-polarised): 13 min on 32 vCPUs (Intel Xeon).", "phonopy, phonon spectrum and thermal properties from given force constants (10 atoms): 4 s on 4 vCPUs (Intel Xeon).", "phonopy, phonon density of states from given force constants (10 atoms): 2 s on 4 vCPUs (Intel Xeon).", "phonopy, phonon dispersion from given force constants (10 atoms): 1 s on 4 vCPUs (Intel Xeon).", "Together these used 28 vCPU-hours."]}}